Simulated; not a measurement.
{"formula": "MgIn2S4", "space_group": "Imma", "property": "a first look at the mean thermal expansion and, from orthorhombic up, each axis's", "method": {"name": "quasi-harmonic phonons in a learned potential, starting from the crystal as relaxed in r²SCAN", "program": "the learned potential PET-MAD", "settings": {"potential": "PET-MAD"}, "run_in": "PET-MAD", "by_quantity": ["bulk modulus: PET-MAD, Reuss's bound at 300 K, on a structure that the potential relaxed and DFT didn't", "Grüneisen parameter: PET-MAD, quasi-harmonic to first order, on a structure that the potential relaxed and DFT didn't, at 300 K", "heat capacity: PET-MAD, quasi-harmonic to first order, at constant pressure, on a structure that the potential relaxed and DFT didn't, at 300 K", "linear thermal expansion: PET-MAD, quasi-harmonic to first order, on a structure that the potential relaxed and DFT didn't, at 300 K; a mean over directions", "mean linear thermal expansion: PET-MAD, quasi-harmonic to first order, on a structure that the potential relaxed and DFT didn't; a mean over directions"], "in_general": "The potential, not DFT, relaxes the crystal, whose phonons are calculated with it pulled and pushed. Grüneisen's relation gives the expansion, at the volume of 0 K. A potential's phonons can change erratically with strain. Which axis expands most is often wrong. The potential gives the forces and stresses. Our own scripts relax the crystal and take its compliance and force constants by finite differences, phonopy interpolates those, and the scripts sum over the modes.", "caveats": ["This first-order formula was chosen here over the full quasi-harmonic one because it matched measured expansions better, and this crystal may have been among those compared.", "The real crystal is a cubic spinel that is mostly inverse, with Mg and In mixed on the octahedral sites. This is an ordered model of the wholly inverse one, in Imma, whose a and b axes lie at 45° to the cube's."]}, "caution": "Some of these results are doubtful; see the notes after them.", "structure": {"cell": {"a": 7.662, "b": 7.579, "c": 10.729}, "sites": [["Mg", "4a", 0, 0, 0], ["In", "4c", 0.25, 0.25, 0.25], ["In", "4e", 0, 0.25, 0.6152], ["S", "8h", 0, 0.0121, 0.2417], ["S", "8i", 0.2283, 0.25, 0.0083]], "relaxed_in": "r²SCAN", "starting_structure": "a guess, made by putting its elements into the structure of NiFe2O4 from the Materials Project"}, "values": {"mean_linear_thermal_expansion_at_300_K_by_a_learned_potential_in_10⁻⁶/K": 8.3, "mean_linear_thermal_expansion_from_300_to_1000_K_by_a_learned_potential_in_10⁻⁶/K": 9.1, "mean_Grüneisen_parameter_at_300_K_by_a_learned_potential": 1.04, "thermal_pressure_coefficient_at_300_K_by_a_learned_potential_in_MPa/K": 1.76, "Reuss_bulk_modulus_at_300_K_by_a_learned_potential_in_GPa": "69.9 (and 72.3 at 0 K without vibrations)", "heat_capacity_at_constant_pressure_at_300_K_by_a_learned_potential_in_J/(K·mol_of_atoms)": 22.9, "thermal_expansion_along_a_at_300_K_by_a_learned_potential_in_10⁻⁶/K": 9.7, "thermal_expansion_along_b_at_300_K_by_a_learned_potential_in_10⁻⁶/K": 13.8, "thermal_expansion_along_c_at_300_K_by_a_learned_potential_in_10⁻⁶/K": 1.3}, "notes_on_the_results": {"notes": ["Thermal expansion, quasi-harmonic to first order, in the learned potential PET-MAD, which learned r²SCAN. The potential itself relaxed the crystal, to 22.24 Å³ per atom, and every value here is for that structure, which DFT didn't relax. The phonons are on a dense mesh, with the crystal pulled and pushed a little. The axes are those of its cell in Imma, with a = 7.66, b = 7.57 and c = 10.73 Å. The values along them are very unsure: the length of our pulls alone can part two equivalent directions by 10 × 10⁻⁶/K, as it did when hcp Zr was treated as orthorhombic. It leaves out electrons, spins, defects, melting and other changes of phase, and any anharmonicity beyond the modes' shift with strain.", "At 300 K the mean linear coefficient is 8.3 × 10⁻⁶/K: 9.7 along a, 13.8 along b and 1.3 along c. The mean coefficient is 3.6 at 100 K, 7.1 at 200 K, 8.7 at 400 K, 9.0 at 500 K, 9.2 at 700 K and 9.3 at 1000 K, and averages 9.1 from 300 to 1000 K. The modes and the stiffness are kept as at 0 K, so a real crystal's coefficient usually rises further when hot.", "At 300 K the coefficient is the mean Grüneisen parameter, 1.04, times the heat capacity, 1.69 J/(K cm³), over three times the bulk modulus, 71.0 GPa by Reuss's bound, all at the volume that zero-point motion gives at 0 K. The first two multiply to the thermal pressure coefficient, by which the pressure rises at fixed volume: 1.76 MPa/K.", "The lowest third of the modes, at 91 cm⁻¹ on average and with 67% of their kinetic energy on In, have a Grüneisen parameter of 0.25, and add 0.7 × 10⁻⁶/K to the mean coefficient. For the middle third (213 cm⁻¹, 73% on S) those are 1.26 and 3.4, and for the highest (305 cm⁻¹, 75% on S) 1.73 and 4.2.", "If the cell were held, the thermal pressure would grow by 1.77 along a, 1.96 along b and 1.53 along c, in MPa/K. The compliances that turn that into strain, at the volume of 0 K, are S₁₁ = 11.9, S₂₂ = 13.4, S₃₃ = 21.6, S₁₂ = 0.59, S₁₃ = −8.19 and S₂₃ = −8.77 per TPa.", "Zero-point motion changes the static crystal's volume by +0.52%, and warming to 300 K by a further +0.44%. That takes the bulk modulus from the static crystal's 72.3 GPa to 69.9. The heat capacity at 300 K is 22.8 J/(K·mol of atoms) at constant volume, and 22.9 at constant pressure."], "on_the_method": {"caveats": ["The phonons are on a dense mesh, with the crystal pulled and pushed a little. The axes are those of its cell in Imma, with a = 7.66, b = 7.57 and c = 10.73 Å. The values along them are very unsure: the length of our pulls alone can part two equivalent directions by 10 × 10⁻⁶/K, as it did when hcp Zr was treated as orthorhombic. It leaves out electrons, spins, defects, melting and other changes of phase, and any anharmonicity beyond the modes' shift with strain."]}}, "run_times": {"this_calculation": ["The learned potential PET-MAD, relaxation (14 atoms): 13 s on 4 vCPUs (AMD EPYC).", "The learned potential PET-MAD, relaxation, and quasi-harmonic phonons in supercells (14-atom unit cell): 3.2 min on 4 vCPUs (AMD EPYC).", "Together these used 14 vCPU-minutes."]}}